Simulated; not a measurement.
{"formula": "EuAsO2Cl", "space_group": "P2_1/m", "property": "Mössbauer parameters", "of": {"nucleus": "151Eu"}, "method": {"name": "r²SCAN", "program": "dft", "known_error": "In our tests its isomer shifts missed 26 measured ones by 1.3 mm/s on average, of a range of 14."}, "notes": ["The parameters are for atoms at rest. Velocities are for the γ ray of 21.54 keV. The coupling is eQVzz, for the ground level's tabulated quadrupole moment Q of +903 mb (Stone, IAEA, INDC(NDS)-0833, 2021).", "The isomer shift is against EuF₃, from the density at the nucleus by a straight line that is fitted to the measured shifts of 26 sites. It spreads the shifts of Eu(II) about half as widely again as they are measured. For Eu(III) it has held only in oxides and a fluoride. Beside Cl and Br, r²SCAN left that ion partly divalent, and its shift 4 mm/s too low. We haven't compared this nucleus's calculated couplings with measured ones.", "Spin–orbit coupling is left out, which can move the gradients at and beside Eu. In our tests it moved some heavy elements' by next to nothing, and Bi's in Bi₂Se₃ by over half.", "The gradients are those of the magnetic state, whose order, uneven filling of the orbitals or slight distortion can give a site a gradient or an asymmetry that the structure's symmetry forbids.", "The remaining notes are on the crystal's structure and ground state.", "r²SCAN can make the volume of a compound of divalent Eu 5% too small.", "r²SCAN puts europium's filled 4f states too high, so the real gap may be much wider than r²SCAN's.", "r²SCAN can choose the wrong magnetic order, or give one to a crystal that really has none."], "caution": "The crystal's structure or ground state is in some doubt; see the notes after the results.", "structure": {"cell": {"a": 6.837, "b": 4.14, "c": 7.169, "beta": 103.56}, "sites": [["Eu", "2e", 0.201, 0.25, 0.4241], ["As", "2e", 0.1324, 0.25, 0.9159], ["O", "2e", 0.9476, 0.25, 0.0654], ["O", "2e", 0.9912, 0.25, 0.6775], ["Cl", "2e", 0.5806, 0.25, 0.3151]], "relaxed_in": "r²SCAN", "starting_structure": "a calculated one from the Open Quantum Materials Database"}, "values": {"sites": {"Eu": {"isomer_shift_mm_per_s": -13.1, "quadrupole_coupling_mm_per_s": 11.63, "Vzz_1e21_V_per_m2": 9.25, "asymmetry": 0.66, "Vzz_axis": "at 85° to its shortest bond (to O)"}}}, "ground_state": {"method": "r²SCAN", "program": "dft", "energy_above_hull_meV_per_atom": 104, "magnetic_order": "ferromagnetic", "kind_of_order_is_decided_in_this_method": false}, "notes_on_the_results": {"notes": ["No hyperfine field is given, since in our tests at Eu and Gd its contact part was 3 to 8 times the whole measured field.", "The remaining notes are on the crystal's structure and ground state.", "The magnetic order is undecided, since the lowest states are too close to rank with confidence."]}, "run_times": {"this_property": ["r²SCAN single point with electric field gradients (10 atoms, 224 k-points, spin-polarised): 39 s on 16 vCPUs (Intel Xeon)."]}}